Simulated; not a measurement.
{"formula": "Ta4CoRh5", "space_group": "P-1", "property": "altermagnetism and spin splitting", "method": {"name": "r²SCAN", "program": "dft", "known_error": "Its classing of a given order agreed with a second analysis for all 137 antiferromagnets in our tests, so it is as sure as the calculated order and structure."}, "notes": ["The values leave out spin–orbit coupling.", "The remaining notes are on the crystal's structure and ground state.", "r²SCAN puts the magnetic metals Cr, Fe and Co too low in energy beside many of their compounds, so one that has been made can seem unstable, most of all where that element is among its competing phases.", "r²SCAN can give a metal moments that are too large, or that the real one lacks, and can choose the wrong order."], "caution": "The crystal's structure or ground state is in some doubt; see the notes after the results.", "values": {"is_altermagnet": false, "largest_spin_moment_within_a_sphere_μB": 1.2}, "structure": {"cell": {"a": 4.716, "b": 5.473, "c": 6.332, "alpha": 76.21, "beta": 74.12, "gamma": 76.25}, "sites": [["Ta", "2i", 0.1853, 0.3067, 0.6313], ["Ta", "2i", 0.366, 0.1219, 0.1898], ["Co", "1a", 0, 0, 0], ["Rh", "1c", 0, 0.5, 0], ["Rh", "2i", 0.2208, 0.8141, 0.5965], ["Rh", "2i", 0.3932, 0.6015, 0.2083]], "relaxed_in": "r²SCAN", "starting_structure": "a calculated one from the Alexandria database"}, "ground_state": {"method": "r²SCAN", "program": "dft", "energy_above_hull_meV_per_atom": 73, "magnetic_order": "antiferromagnetic", "kind_of_order_is_decided_in_this_method": false}, "notes_on_the_results": {"notes": ["In the calculated order, spins are opposed in all of the Co–Co pairs at 4.72 Å and in all at 5.47 Å. The real crystal's pattern can be another.", "It isn't an altermagnet, since a translation takes one spin's atoms to the other's, which makes the two spins' bands the same at every k-point. None of the orders that were searched is one.", "The remaining notes are on the crystal's structure and ground state.", "The magnetic order is undecided, since the lowest states are too close to rank with confidence."]}}